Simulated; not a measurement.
{"formula": "Zn3V2O8", "space_group": "C2/c", "property": "orbital make-up of the electronic states", "method": {"name": "r²SCAN, with Löwdin's projections of the states", "program": "our DFT code", "known_error": "In our tests on 61 crystals, our DFT code and VASP agreed within 0.05 eV on a centre and 1 point on a share nine times in ten, but another choice of orbitals often changes a share by 10 to 60% of itself, and typically moves a centre by 0.1 eV, or by 0.3 for an early metal's d and 0.7 for a metal's p."}, "notes": ["Our DFT code projects the states on free atoms' orbitals, made orthogonal by Löwdin's method, and our own script averages over energy, so counts and shares are approximate.", "A shell's centre is the mean energy of the middle 80% of its filled states, over all its element's atoms, and its marks are the means around their 10% and 90% points. Its count includes its share of the bonds, so a formally empty shell has one too.", "What a shell has below the lowest energy that is counted, as in the 2s bands of N, O and F, is left out, so its count can be short.", "In our tests against measurement (in arXiv:1505.05245 and arXiv:2007.11150), r²SCAN put the d states of Zn and Cd 1.6 to 3.2 eV too high.", "Energies are from the valence-band top, and states are counted down to −12 eV, or −17 for Zn 3d. A shell may have gaps between its marks, so its centre is a mean and needn't be a level. Weight in a distant band can pull a mark far out, and the centre too.", "The shares of the highest filled and the lowest empty state are means over any states that are degenerate with them. Those within 0.3 eV can differ, since a flatter band nearby can outweigh that state.", "The rest of the states lies in shells that aren't named, such as most elements' outer s, or in no orbital, as between the atoms. Most metals' empty p shells aren't projected on, so their neighbours' counts and shares take in part of that weight.", "The remaining notes are on the crystal's structure and ground state.", "In our tests on thirteen oxides of pentavalent V, the gap in r²SCAN was from 13% narrower than the measured one to 30% wider, and more often wider."], "caution": "The crystal's structure or ground state is in some doubt; see the notes after the results.", "structure": {"cell": {"a": 9.795, "b": 6.858, "c": 10.111, "beta": 110.41}, "sites": [["Zn", "4e", 0, 0.2158, 0.25], ["Zn", "8f", 0.1394, 0.4203, 0.9723], ["V", "8f", 0.1678, 0.1642, 0.6861], ["O", "8f", 0.0716, 0.0396, 0.1409], ["O", "8f", 0.0716, 0.3624, 0.5939], ["O", "8f", 0.2056, 0.1959, 0.8647], ["O", "8f", 0.1719, 0.3669, 0.3525]], "relaxed_in": "r²SCAN", "starting_structure": "a guess, made by putting other elements into another crystal's structure, and relaxing or resizing it with learned potentials"}, "values": {"filled_shells": {"Zn 3d": {"electrons_per_atom": 9.9, "centre_eV": -4.2, "lower_mark_eV": -5.2, "upper_mark_eV": -1.9}, "V 3d": {"electrons_per_atom": 2.9, "centre_eV": -3.18, "lower_mark_eV": -5.1, "upper_mark_eV": -1.4}, "O 2p": {"electrons_per_atom": 5.0, "centre_eV": -2.43, "lower_mark_eV": -5.0, "upper_mark_eV": -0.5}}, "shares_within_0.3_eV_of_the_valence_band_top_percent": {"O 2p": 84, "Zn 3d": 13, "V 3d": 2, "the rest": 2}, "shares_within_0.3_eV_of_the_conduction_band_bottom_percent": {"V 3d": 69, "O 2p": 20, "the rest": 10}, "shares_of_the_highest_filled_state_percent": {"O 2p": 84, "Zn 3d": 14, "V 3d": 1, "the rest": 1}, "shares_of_the_lowest_empty_state_percent": {"V 3d": 70, "O 2p": 18, "the rest": 11}}, "ground_state": {"method": "r²SCAN", "program": "our DFT code", "energy_above_hull_meV_per_atom": 3, "magnetic_order": "none"}, "notes_on_the_results": {"notes": ["The remaining notes are on the crystal's structure and ground state.", "The crystal's relaxation moved far from the starting structure."]}, "run_times": {"this_property": ["Our DFT code, r²SCAN single point with density of states (26 atoms, 75 k-points, 600-point k-mesh for the density of states): 50 s on 16 vCPUs (AMD EPYC)."]}}